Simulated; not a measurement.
{"property": "binding energies and charge levels of a defect pair", "host": "monoclinic HfO₂", "formula": "HfO2", "space_group": "P2_1/c", "defect": "Zr on a site of Hf next to an interstitial Cu", "symbol": "Zr_Hf–Cu_i", "method": "The defects' values and the gaps are calculated by DFT, and not measured. The main ones are the hybrid HSE06's, with PBE0's and r²SCAN's beside them where those were obtained. The program is the DFT code, a plane-wave PAW code, at 420 eV, with one mean-value k-point in each supercell. In every functional the cell is held at r²SCAN's lattice, and the host's sites and the distances between them are r²SCAN's. At each charge r²SCAN relaxed many starts in the small cell (sites, bonds made or broken, spins and random moves), and the best of those in the main cell. HSE06 then relaxed the best few at the charges that might be stable, with further starts where a carrier might settle on one atom. PBE0, whose gap is wider, relaxed HSE06's lowest states again. Charged cells have Kumagai and Oba's correction (Phys. Rev. B 89, 195205), by our own code, with the static permittivity. Band edges are the perfect crystal's in the same functional, a hybrid's from a coarse mesh plus r²SCAN's change to a fine one, and they aren't shifted to the measured gap. As a check of the size, r²SCAN's lowest structures were relaxed again in the large cell. There is no spin–orbit coupling, dispersion term or vibrational energy. Each run's spin is collinear and fixed. Open shells with no net spin were tried only on dangling bonds in a covalent crystal, or where some moments had turned over by themselves. Holes on separate anions were mostly tried only with parallel spins, so their net spin is undecided.", "known_error": "Against 60 measured levels of pairs, most of them in Si and none a deep one in an oxide, this method's HSE06 missed by 0.09 eV on average and by at most 0.42, so close levels or spins may be in the wrong order, and 14 of the 60 came out metastable or at or beyond a band's edge. Against 18 measured binding energies HSE06 missed by 0.21 eV on average and by at most 0.74, nearly always binding too strongly. Other functionals' values weren't checked against measurements. Levels in wide-gap oxides and nitrides are probably less sure, since they move with the share of exact exchange. The large cell moved about 95% of r²SCAN's levels and bindings by 0.09 eV or less, though it tends to move a layered host's further. Searching 61 defects again, with three times the random moves, found a lower state in HSE06 for 5 of them, by 0.2 to 0.5 eV, and at 7 of 183 stable charges.", "definitions": "The two parts are nearest neighbours of their kinds of site, and an interstitial lies beside its partner or on an atom beside it. A binding energy is the separate parts' energy less the pair's, so it's positive where they attract. At a fixed charge the parts share it in the cheapest way that their counted states allow, which may leave a hole (h⁺) or an electron (e⁻) to the crystal. At a given Fermi level each has its own stable charge, and electrons come and go at that level. A neutral defect is the lowest of its neutral state and its charged ones with their carriers given to the crystal, at the band's edge or self-trapped. Each charge has the lowest sites, shape and spin that were found for it, so a level may join states on unlike sites. Levels are thermodynamic. Stable charges, structures and unlabelled values are HSE06's. A level at or just beyond an edge is of a localised state, and may lie inside the real gap, above all where HSE06's is too narrow. Another functional's values are for the same charges, from its own valence band, and may lie outside its own gap. They're left out where no such state was obtained in it, or its lowest isn't counted. A state isn't counted if a carrier has over 30% of its weight spread on the far half of the atoms, so shallow, hydrogen-like levels are missing, and such a donor or acceptor shows as charged across the gap. Nor is one in which the host breaks down at an extreme charge, by joining its anions with more holes than the parts bring or by further atoms leaving their sites, though most that have a milder charge's shape do count, as do most pairs with v_O at +2. Such states weren't searched in full. A state's energy is its cell's less the perfect cell's, with its electrons exchanged at the valence band's top and no reservoir for its atoms. Its nearest atoms are in Å from its middle. An atom's moment is the spin in its share of the cell, which can be a neighbour's dangling bond's. A small v is a vacancy.", "notes_with_values_in_HSE06_unless_they_name_another_method": ["Some of these results are doubtful; see the notes after them."], "band_gap_eV": {"HSE06": 5.69, "PBE0": 6.45, "r2SCAN": 4.59}, "binding_energies": {"at_fixed_charge": [{"reaction": "Zr_Hf(0) + Cu_i(+3) → Zr_Hf–Cu_i(+3)", "binding_eV": {"HSE06": 0.08, "PBE0": 0.07, "r2SCAN": 0.08, "r2SCAN_in_the_large_cell": 0.04}}, {"reaction": "Zr_Hf(0) + Cu_i(+2) → Zr_Hf–Cu_i(+2)", "binding_eV": {"HSE06": 0.02, "PBE0": 0.02, "r2SCAN": 0.03, "r2SCAN_in_the_large_cell": 0.02}}, {"reaction": "Zr_Hf(0) + Cu_i(+1) → Zr_Hf–Cu_i(+1)", "binding_eV": {"HSE06": 0.02, "PBE0": 0.02, "r2SCAN": 0.02, "r2SCAN_in_the_large_cell": 0.02}}, {"reaction": "Zr_Hf(0) + Cu_i(-1) → Zr_Hf–Cu_i(-1)", "binding_eV": {"HSE06": 0.2, "PBE0": 0.2, "r2SCAN": 0.2, "r2SCAN_in_the_large_cell": 0.2}}], "by_fermi_level_in_HSE06": [{"fermi_level": "the host's own trapped hole's", "reaction": "Zr_Hf(0) + Cu_i(+3) → Zr_Hf–Cu_i(+3)", "binding_eV": {"HSE06": 0.08}}, {"fermi_level": "mid-gap", "reaction": "Zr_Hf(0) + Cu_i(+1) → Zr_Hf–Cu_i(+1)", "binding_eV": {"HSE06": 0.02}}, {"fermi_level": "the conduction band's bottom", "reaction": "Zr_Hf(-1) + Cu_i(-1) → Zr_Hf–Cu_i(-1) + e⁻", "binding_eV": {"HSE06": 0.09}}], "between_neutral_defects_in_HSE06": {"binding_eV": {"HSE06": 0.14}, "with_their_carriers_in_the_crystal": []}}, "stable_charges_in_HSE06": [3, 2, 1, -1], "charge_transition_levels": [{"transition": "(+3/+2)", "above_valence_band_eV": {"HSE06": 0.63, "PBE0": 1.0, "r2SCAN": 0.36, "r2SCAN_in_the_large_cell": 0.34}, "below_conduction_band_in_HSE06_eV": 5.05}, {"transition": "(+2/+1)", "above_valence_band_eV": {"HSE06": 2.41, "PBE0": 2.8, "r2SCAN": 1.69, "r2SCAN_in_the_large_cell": 1.7}, "below_conduction_band_in_HSE06_eV": 3.27}, {"transition": "(+1/-1)", "above_valence_band_eV": {"HSE06": 4.76, "PBE0": 5.16, "r2SCAN": 3.93, "r2SCAN_in_the_large_cell": 3.92}, "below_conduction_band_in_HSE06_eV": 0.92}], "levels_of_metastable_charges_between": [{"transition": "(+1/0)", "above_valence_band_eV": {"HSE06": 4.87, "r2SCAN": 4.04}, "below_conduction_band_in_HSE06_eV": 0.82}, {"transition": "(0/-1)", "above_valence_band_eV": {"HSE06": 4.65, "r2SCAN": 3.82}, "below_conduction_band_in_HSE06_eV": 1.03}], "parts_alone": {"Zr_Hf": {"stable_charges_in_HSE06": [0, -1], "charge_transition_levels": [{"transition": "(0/-1)", "above_valence_band_eV": {"HSE06": 5.58, "PBE0": 5.99, "r2SCAN": 4.71}, "below_conduction_band_in_HSE06_eV": 0.11}]}, "Cu_i": {"stable_charges_in_HSE06": [3, 2, 1, -1], "charge_transition_levels": [{"transition": "(+3/+2)", "above_valence_band_eV": {"HSE06": 0.58, "PBE0": 0.96, "r2SCAN": 0.31, "r2SCAN_in_the_large_cell": 0.33}, "below_conduction_band_in_HSE06_eV": 5.1}, {"transition": "(+2/+1)", "above_valence_band_eV": {"HSE06": 2.4, "PBE0": 2.79, "r2SCAN": 1.68, "r2SCAN_in_the_large_cell": 1.69}, "below_conduction_band_in_HSE06_eV": 3.28}, {"transition": "(+1/-1)", "above_valence_band_eV": {"HSE06": 4.85, "PBE0": 5.25, "r2SCAN": 4.02, "r2SCAN_in_the_large_cell": 4.01}, "below_conduction_band_in_HSE06_eV": 0.84}], "levels_of_metastable_charges_between": [{"transition": "(+1/0)", "above_valence_band_eV": {"HSE06": 5.0, "PBE0": 5.4, "r2SCAN": 4.15, "r2SCAN_in_the_large_cell": 4.14}, "below_conduction_band_in_HSE06_eV": 0.69}, {"transition": "(0/-1)", "above_valence_band_eV": {"HSE06": 4.71, "PBE0": 5.1, "r2SCAN": 3.88, "r2SCAN_in_the_large_cell": 3.87}, "below_conduction_band_in_HSE06_eV": 0.98}]}}, "states": [{"method": "HSE06", "charge": 3, "stable_for_fermi_levels_eV": [0.0, 0.63], "net_spin_μB": 0, "structure": "One Cu lies between the sites, with 4 O at 1.80 to 1.81 Å and 2 Hf at 2.59 Å. One Zr lies on a 7-fold site of Hf, with 7 O at 2.03 to 2.33 Å. Those two atoms are 3.80 Å apart.", "energy_eV": {"HSE06": 4908.135}, "of_which_Kumagai_Oba_correction_eV": 1.002, "nearest_atoms": ["Cu -0.40 0.08 -1.86", "Zr 0.40 -0.08 1.86", "O -0.86 1.64 -1.08", "O 0.06 -1.49 -2.63", "O -0.40 -0.72 -0.23", "O -0.40 0.87 -3.48", "O -0.76 -1.62 2.48", "O -1.37 0.96 1.53", "O 1.05 1.34 3.24", "O 1.89 -1.26 0.83", "O 1.48 1.42 0.62", "O 1.54 -1.17 3.46", "Hf 1.55 -0.14 -3.54", "Hf -2.35 0.30 -0.17", "O -2.73 -1.16 -1.71", "O 1.93 1.31 -2.00"], "next_state_found": {"method": "HSE06", "higher_by_eV": {"HSE06": 0.02}, "net_spin_μB": 0, "structure": "One Zr lies on a 7-fold site of Hf, with 7 O at 2.02 to 2.29 Å. One Cu lies between the sites, with 4 O at 1.80 to 1.81 Å and 2 Hf at 2.59 Å. Those two atoms are 3.32 Å apart."}}, {"method": "HSE06", "charge": 2, "stable_for_fermi_levels_eV": [0.63, 2.41], "net_spin_μB": 1, "structure": "One Zr lies on a 7-fold site of Hf, with 7 O at 2.03 to 2.26 Å. One Cu lies between the sites, with 4 O at 1.90 to 1.91 Å and 2 Hf at 2.55 Å. Those two atoms are 3.80 Å apart. Its largest moments, in μB, are 0.63 on Cu.", "energy_eV": {"HSE06": 4908.768}, "of_which_Kumagai_Oba_correction_eV": 0.494, "nearest_atoms": ["Zr -0.40 0.09 -1.85", "Cu 0.40 -0.09 1.85", "O -0.11 1.56 2.66", "O 0.89 -1.74 1.04", "O 0.40 -0.92 3.57", "O 0.39 0.73 0.13", "O 0.76 1.62 -2.53", "O 1.36 -0.97 -1.58", "O -1.06 -1.36 -3.25", "O -1.93 1.25 -0.84", "O -1.49 -1.43 -0.62", "O -1.55 1.15 -3.47", "Hf 2.29 -0.32 0.16", "Hf -1.51 0.13 3.53", "O 2.71 1.14 1.70", "O -1.93 -1.33 1.99", "Hf 1.67 -2.53 2.93", "Hf -0.89 2.35 0.76"]}, {"method": "HSE06", "charge": 1, "stable_for_fermi_levels_eV": [2.41, 4.76], "net_spin_μB": 0, "structure": "One Zr lies on a 7-fold site of Hf, with 7 O at 1.99 to 2.37 Å and 1 Cu at 2.70 Å. One Cu lies between the sites, with 4 O at 1.92 to 2.44 Å, 2 Hf at 2.57 to 2.68 Å and 1 Zr at 2.70 Å. Those two atoms are 2.70 Å apart.", "energy_eV": {"HSE06": 4911.179}, "of_which_Kumagai_Oba_correction_eV": 0.165, "nearest_atoms": ["Zr -0.27 -1.30 -0.26", "Cu 0.27 1.30 0.26", "O 0.99 2.58 -0.97", "O 1.54 -0.19 -0.02", "O -1.33 0.42 1.00", "O 0.90 -2.75 -0.94", "O 0.47 -1.84 1.66", "O -1.85 -2.31 0.76", "O -0.91 0.28 -1.62", "O -1.41 -2.25 -1.87", "O 0.45 3.34 1.68", "O 0.99 0.77 2.65", "Hf -0.77 1.89 2.53", "Hf 2.77 1.42 -0.71", "O -1.89 2.92 0.80", "Hf -0.31 4.05 -0.20", "Hf -2.52 1.43 -0.66"]}, {"method": "HSE06", "charge": 0, "stable_for_fermi_levels_eV": null, "net_spin_μB": 1, "structure": "One Cu lies between the sites, with 4 O at 1.95 to 2.39 Å, 1 Zr at 2.54 Å and 3 Hf at 2.63 to 2.74 Å. One Zr lies on a 7-fold site of Hf, with 7 O at 2.10 to 2.32 Å and 1 Cu at 2.54 Å. Those two atoms are 2.54 Å apart. Its largest moments, in μB, are 0.26 on Zr and 0.24 on Cu.", "energy_eV": {"HSE06": 4916.05}, "of_which_Kumagai_Oba_correction_eV": 0}, {"method": "HSE06", "charge": -1, "stable_for_fermi_levels_eV": [4.76, 5.69], "net_spin_μB": 0, "structure": "One Cu lies between the sites, with 4 O at 1.94 to 2.38 Å, 4 Hf at 2.56 to 2.81 Å and 1 Zr at 2.57 Å. One Zr lies on a 7-fold site of Hf, with 7 O at 2.11 to 2.29 Å and 1 Cu at 2.57 Å. Those two atoms are 2.57 Å apart.", "energy_eV": {"HSE06": 4920.704}, "of_which_Kumagai_Oba_correction_eV": 0.006, "nearest_atoms": ["Cu -0.30 1.25 -0.09", "Zr 0.30 -1.25 0.09", "O -1.48 2.79 -0.03", "O -1.17 -0.07 1.16", "O -1.44 -2.43 -0.14", "O -0.38 -0.85 -1.88", "O 0.97 -2.80 1.61", "O 2.10 -0.27 -0.88", "O 1.41 -2.91 -1.02", "O 1.39 -0.26 1.85", "O 1.50 2.45 -1.08", "O 0.89 2.41 1.61", "Hf 0.76 0.83 -2.38", "Hf -2.75 1.22 0.72", "Hf 0.33 3.92 0.18", "O -0.99 1.93 -2.70", "Hf 2.43 1.23 0.57", "Hf -0.18 0.80 2.85"], "next_state_found": {"method": "HSE06", "higher_by_eV": {"HSE06": 0.08}, "net_spin_μB": 0, "structure": "One Cu lies between the sites, with 4 O at 1.94 to 2.39 Å, 4 Hf at 2.56 to 2.75 Å and 1 Zr at 2.77 Å. One Zr lies on a 7-fold site of Hf, with 7 O at 2.11 to 2.26 Å and 1 Cu at 2.77 Å. Those two atoms are 2.77 Å apart."}}, {"method": "HSE06", "charge": -2, "stable_for_fermi_levels_eV": null, "net_spin_μB": 1, "structure": "One Zr lies on a 7-fold site of Hf, with 7 O at 2.15 to 2.29 Å and 1 Cu at 2.54 Å. One Cu lies between the sites, with 4 O at 1.97 to 2.48 Å, 1 Zr at 2.54 Å and 3 Hf at 2.54 to 2.78 Å. Those two atoms are 2.54 Å apart. Its largest moments, in μB, are 0.48 on Zr.", "energy_eV": {"HSE06": 4926.414}, "of_which_Kumagai_Oba_correction_eV": 0.154}, {"method": "HSE06", "charge": -3, "stable_for_fermi_levels_eV": null, "net_spin_μB": 0, "structure": "One Zr lies 0.31 Å from a 7-fold site of Hf, with 7 O at 2.07 to 2.43 Å and 1 Cu at 2.67 Å. One Cu lies between the sites, with 3 O at 1.95 to 2.24 Å, 4 Hf at 2.55 to 2.75 Å and 1 Zr at 2.67 Å. Those two atoms are 2.67 Å apart. Of the host's other atoms, these have drawn together: Hf–O from 3.73 to 2.77 Å.", "energy_eV": {"HSE06": 4932.291}, "of_which_Kumagai_Oba_correction_eV": 0.452}, {"method": "HSE06", "charge": -4, "stable_for_fermi_levels_eV": null, "net_spin_μB": 1, "structure": "One Cu lies between the sites, with 2 O at 1.97 to 2.47 Å, 1 Zr at 2.42 Å and 4 Hf at 2.47 to 2.84 Å. One Zr lies on a 7-fold site of Hf, with 7 O at 2.05 to 2.48 Å and 1 Cu at 2.42 Å. Those two atoms are 2.42 Å apart. Its largest moments, in μB, are 0.33 on Hf and 0.15 on Hf.", "energy_eV": {"HSE06": 4938.285}, "of_which_Kumagai_Oba_correction_eV": 0.994}, {"method": "HSE06", "charge": -5, "stable_for_fermi_levels_eV": null, "net_spin_μB": 0, "structure": "One Cu lies between the sites, with 3 O at 1.98 to 2.56 Å, 1 Zr at 2.43 Å and 3 Hf at 2.46 to 2.67 Å. One Zr lies on a 7-fold site of Hf, with 7 O at 2.04 to 2.50 Å and 1 Cu at 2.43 Å. Those two atoms are 2.43 Å apart. Of the host's other atoms, these have drawn together: O–Hf from 3.57 to 2.77 Å.", "energy_eV": {"HSE06": 4944.422}, "of_which_Kumagai_Oba_correction_eV": 1.631}], "search": {"charges_tried": [-7, -6, -5, -4, -3, -2, -1, 0, 1, 2, 3, 4], "r2SCAN_relaxations_in_the_small_cell": 678, "r2SCAN_relaxations_in_the_main_cell": 77, "HSE06_relaxations": 53}, "host_crystal": {"lattice": "relaxed in r²SCAN", "primitive_cell_Å": ["5.1140 0.0000 -0.0063", "0.0000 5.1815 0.0000", "-0.8642 0.0000 5.2243"], "atoms_Å": ["Hf 0.8923 0.2168 1.5230", "Hf 3.3574 4.9648 3.6950", "Hf 3.7896 2.8075 1.0828", "Hf 0.4602 2.3740 4.1351", "O -0.1845 3.8465 2.7241", "O 4.4343 1.3350 2.4938", "O 4.0022 1.2557 5.1060", "O 0.2476 3.9258 0.1120", "O 1.6318 0.8613 3.4243", "O 2.6180 4.3202 1.7937", "O 2.1859 3.4521 4.4058", "O 2.0639 1.7294 0.8121"], "static_permittivity_in_r2SCAN_xx_yy_zz": [19.8, 18.3, 15.0], "supercells": {"small": {"atoms": 96, "nearest_image_Å": 10.6}, "main": {"atoms": 144, "nearest_image_Å": 12.4, "matrix": [[-1, 2, -1], [1, 2, 1], [2, -1, -1]], "k_point": [0.23, -0.23, -0.208]}, "large": {"atoms": 288, "nearest_image_Å": 15.9}}}, "notes_on_the_results": {"notes_with_values_in_HSE06_unless_they_name_another_method": ["Zr_Hf–Cu_i(-3) has a state in which atoms of the host have left their sites to take the further electrons, which isn't counted. It would lie under the more positive charges for a Fermi level above 5.63 eV.", "Zr_Hf–Cu_i(-2) has a state in which atoms of the host have left their sites to take the further electrons, which isn't counted. It would lie under the more positive charges for a Fermi level above 5.57 eV.", "In HSE06 the host traps a hole by itself, 0.10 eV from the band's edge, so a further one that a defect holds no more than 0.05 eV deeper isn't counted."]}, "run_times": ["search of many r²SCAN relaxations, four at a time, in the small cell, 15 runs (96 to 97 atoms): 1,734 to 5,340 s each on 16 vCPUs (AMD EPYC).", "r²SCAN relaxation, in the main cell, 78 runs: 79 to 586 s each on 8 vCPUs (AMD EPYC, Intel Xeon).", "HSE06 band edges, in the primitive cell (12 atoms): 17 s on 32 vCPUs (AMD EPYC).", "r²SCAN band edges, in the primitive cell, 2 runs (12 atoms): 8 to 42 s each on 32 vCPUs (AMD EPYC).", "HSE06 relaxation, in the main cell, 54 runs: 7 to 31 s each on one H100.", "r²SCAN relaxation, in the large cell: 94 s on 32 vCPUs (AMD EPYC).", "r²SCAN relaxation, in the large cell, 5 runs: 8 to 13 s each on one H100.", "PBE0 relaxation, in the main cell, 6 runs: 7 to 14 s each on one H100.", "PBE0 band edges, in the primitive cell (12 atoms): 15 s on 32 vCPUs (AMD EPYC)."]}